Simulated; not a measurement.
{"step": "Ti(N(CH3)2)2Cl2* + AlI3* → Ti(N(CH3)2)2Cl* + AlClI3*", "face": "Al₃Ti(110)", "about": "Part of a network of reactions for the thermal atomic layer deposition of Al3Ti on itself. The slab was cut from the crystal at rev-vdW-DF2's lattice (a = 3.833, c = 8.610 Å), and is 8.1 Å thick, with its lowest 57% of atoms held and Al outermost. In rev-vdW-DF2 it had the lowest surface energy of 23 endings of 9 low-index faces that aren't polar, each in its smallest cell, at chemical potentials midway between those of the film's equilibria with its two neighbouring solids. In rev-vdW-DF2's tests of this slab with Cl, CO and an adatom, a finer k-mesh than the energies' moved an energy of adsorption by up to 0.03 eV (1.9%), a wider cell (where the site was the same) by 0.007 eV (0.5%), and more held layers by 0.07 eV (4.5%), where the percentages are of those energies' mean size.", "method": "Plane-wave PAW DFT in our DFT code. rev-vdW-DF2 made the structures and vibrations, from starts that learned potentials proposed, and r²SCAN+rVV10, optB88-vdW and RPBE are single points on those structures. optB88-vdW is close kin to rev-vdW-DF2, so their agreement shows little, and RPBE has no dispersion, so it binds large fragments too weakly. A star marks what is adsorbed. Each fragment is alone in its cell on a clean face, where a film that grows is crowded and rough. Energies are electronic, with no zero-point energy unless they say so. The slab is Al88Ti24, with its lowest 64 atoms held, in a cell of 1.87 nm² by 27.5 Å, with a dipole correction. Its k-mesh is 2×2 shifted for structures and 2×2 shifted for energies, which are extrapolated from a Gaussian smearing of 0.2 eV. Each energy had a search for lower electronic states. rev-vdW-DF2's also tested for a magnet, and the other methods have spin only where it found one. Wavenumbers are with the slab held still, so by the reduced mass the stretch of a bond to one of its atoms is too low, by up to about half where that atom is much the lighter. Reactants and products are each at their lowest found, and apart, from runs that aren't among those timed here. For a metal complex that any cycle doses, a whole silane, H2, O2, O3 and N2O, that is only among the forms in which it lands from the gas. Atoms count as bonded within 1.22 times the sum of their covalent radii plus 0.1 Å, and hollows of different stacking aren't told apart.", "search": "The learned potential PET-MAD began 36 scans and 80 guesses with the bonds half made, and refined the lowest, which it also tried at 24 other places. Another learned potential climbed from 32 copies of the lowest tops. DFT tried 4 of the lowest paths, and a lower one may exist. Moves between sites and conformers are taken to be faster than the step. One calculator jumped between all these structures, which is the likely cause of any warning on its trajectory's energy.", "known_errors": ["Against 15 barriers of small molecules on Ru, Rh, Ir and NiAl, derived from measurements (three are those of functionals that match molecular beams, one of them RPBE), the mean absolute error was 0.41 eV (46% of the mean size) in rev-vdW-DF2, 0.50 (55%) in r²SCAN+rVV10, 0.35 (39%) in optB88-vdW and 0.16 (18%) in RPBE. On average rev-vdW-DF2 put the 7 from the gas 0.56 eV (77%) too low, the 5 splittings on the surface 0.29 eV (31%) too low and the 3 recombinations 0.28 eV (22%) too high. In rev-vdW-DF2, 29 differences between them of over 0.2 eV (0.87 on average) were 58% off, and 86% had the right sign. So rev-vdW-DF2 missed our pass mark (0.2 eV and 25%, with differences under 50% off and 85% right in sign). RPBE met it. Trends between faces are barely tested. No measured case had a halogen, a precursor or a large ligand, or was on Mo or a silicide.", "In all 26 whole reactions that were checked against tabulated enthalpies (of metal halides, carbonyls and RuO₄), all four methods put the way from the gaseous precursor to the film too far uphill, by a mean 1.6 to 1.9 eV a molecule (47% to 57% of the mean size). Their spread doesn't show this error, and how it's shared among the steps is unknown.", "A random 162 steps were searched again on PET-MAD alone, about three times as hard and from another seed. In rev-vdW-DF2 its top was over 0.1 eV lower (about 14% of a typical barrier) in 24, and that much higher in 11. Only 10 of the lower ones were converged saddles that lead to the products, and those were at most 0.5 eV lower.", "As a test of the program alone, VASP made r²SCAN+rVV10 single points on the same structures for 1099 steps of smaller fragments without spin. Its barriers differed from our DFT code's by a mean 0.004 eV (0.6% of their mean size), and by at most 0.03."], "outcome": "On the lowest proposed path DFT couldn't converge this step's saddle, so the barrier is only an estimate, which may be too high or too low. The top is no stationary point: DFT relaxed it with its reacting coordinates held where PET-MAD's path was highest, and with springs on any other bond within the adsorbate that was about to part. ", "reaction_energy_eV": {"rev-vdW-DF2": 0.76, "r²SCAN+rVV10": 0.88, "optB88-vdW": 0.73, "RPBE": 0.63, "range": "0.25 eV, 33% of their mean size (0.15 eV without RPBE)", "signs": "agree"}, "in_rev-vdW-DF2": {"apart": {"Ti(N(CH3)2)2Cl2*": "Ti to 4 Al and 1 Ti; N to 1 Al (×2); Cl to 1 Al (×2)", "AlI3*": "Al to 4 Al and 1 Ti; I to 1 Al (×3)", "AlClI3*": "Al to 4 Al and 1 Ti; I to 2 Al (×2)", "Ti(N(CH3)2)2Cl*": "Ti to 4 Al and 1 Ti; N to 1 Al (×2)"}, "at_the_top": {"bonds_to_the_slab_Å": {"Ti1–Ti(s)": [2.73], "Ti1–Al(s)": [2.84, 2.85, 2.91, 3.12], "N6–Al(s)": [1.99], "N15–Al(s)": [1.98], "Cl20–Al(s)": [2.47], "Cl21–Al(s)": [2.26], "Al22–Al(s)": [2.71, 2.91], "Al22–Ti(s)": [2.77], "I24–Al(s)": [2.71], "I25–Al(s)": [2.83]}, "own_bonds_Å": {"Ti1–N6": 2.2, "C2–N6": 1.48, "N6–C7": 1.48, "Ti1–N15": 2.15, "C11–N15": 1.48, "N15–C16": 1.48, "Ti1–Cl20": 2.39, "Al22–I23": 2.57, "Al22–I24": 3.12, "Al22–I25": 3.12}, "bader_charge_e": -3.01, "bader_charges_e": {"Ti1": 1.23, "C2": 0.29, "N6": -1.36, "C7": 0.29, "C11": 0.3, "N15": -1.37, "C16": 0.26, "Cl20": -0.73, "Cl21": -0.83, "Al22": 0.75, "I23": -0.68, "I24": -0.63, "I25": -0.62}, "work_function_eV": {"clean": 4.31, "with_it": 4.45}, "d_band_centre_of_the_bonded_atoms_when_clean_eV": 1.23, "moment_of_the_cell_μB": 0.48, "largest_move_of_a_slab_atom_Å": 0.26, "wavenumbers_cm-1": "43i 19i 11 24 40 50 57 65 75 78 81 91 97 101 104 118 125 132 144 156 186 189 198 205 212 219 230 245 252 272 280 291 304 328 341 402 407 485 502 880 888 1010 1017 1066 1069 1079 1084 1119 1123 1192 1198 1384 1385 1411 1411 1413 1416 1433 1435 1436 1438 1451 1453 2885 2890 2893 2902 2936 2938 2949 2961 2987 3002 3004 3035"}}, "notes": ["Whatever has over nine atoms other than H is in a wider cell than the rest. Each energy is taken against its own cell's clean slab.", "Past the top further bonds part, to give Ti(N(CH3)2)2Cl* + AlClI2* + I*, so the path doesn't end at the equation's products, and any backward rate follows only from detailed balance."], "doubts": ["Some of these results are doubtful; see the notes after them."], "notes_on_the_results": {"doubts": ["AlClI3* is 0.24 eV higher in rev-vdW-DF2 in the lowest pose found with no bond past the usual limit.", "The top has a moment in r²SCAN+rVV10 that differs from rev-vdW-DF2's by over 2 μB, so that energy may include the slab's own magnetism.", "The top had the program's warning on its electronic state: unconfirmed state."]}, "run_times": ["a search for a fragment's poses with the learned potential PET-MAD (133 atoms): 1,255 s on 16 vCPUs (AMD EPYC).", "a search for a step's saddles with the learned potential PET-MAD (137 atoms): 5,627 s on 16 vCPUs (Intel Xeon).", "rev-vdW-DF2 search for a saddle and its ends in our DFT code, with the learned potential PET-MAD choosing the steps (137 atoms): 16,895 s on 16 vCPUs (Intel Xeon).", "rev-vdW-DF2 relaxation of a slab in our DFT code (112 atoms): 39 s on 16 vCPUs (AMD EPYC).", "rev-vdW-DF2 single point on a slab in our DFT code, with a search for lower electronic states, 3 runs (112 to 137 atoms): 21 to 274 s each on 16 vCPUs (AMD EPYC).", "r²SCAN+rVV10 single point on a slab in our DFT code, with a search for lower electronic states, 2 runs (112 to 137 atoms): 121 to 2,713 s each on 16 vCPUs (AMD EPYC, Intel Xeon).", "optB88-vdW single point on a slab in our DFT code, with a search for lower electronic states, 2 runs (112 to 137 atoms): 41 to 193 s each on 16 vCPUs (AMD EPYC).", "RPBE single point on a slab in our DFT code, with a search for lower electronic states, 2 runs (112 to 137 atoms): 27 to 141 s each on 16 vCPUs (AMD EPYC).", "searches for saddles and their ends with a learned potential, and not DFT (137 atoms): 46 s on one shared H100.", "rev-vdW-DF2 force constants of an adsorbate by finite differences in our DFT code, 5 runs (137 atoms): 1,122 to 2,613 s each on 16 vCPUs (AMD EPYC, Intel Xeon)."]}